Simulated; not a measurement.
{"formula": "AgCl4F", "space_group": "C2/c", "property": "band gap", "method": {"name": "HSE06, without phonons or spin–orbit coupling, but for the values that name the coupling", "program": "dft", "known_error": "In our one test on a compound with trivalent Cu, Ag or Au, the mixed-valent AgO, HSE06's gap was a few tenths of an eV narrower than the measured one, though it often overstates other metals' gaps between d levels."}, "notes": ["If this gap lies between the filled and the empty d levels of Ag, excitations within that shell can absorb light far below it.", "Coordinates of k are in the reciprocal axes of the conventional cell."], "caution": "The crystal's structure or ground state is in some doubt; see the notes after the results.", "structure": {"cell": {"a": 10.805, "b": 16.992, "c": 3.91, "beta": 124.45}, "sites": [["Ag", "4e", 0, 0.1826, 0.25], ["Cl", "8f", 0.1666, 0.3401, 0.771], ["Cl", "8f", 0.185, 0.084, 0.2288], ["F", "4e", 0, 0.7461, 0.25]], "relaxed_in": "r²SCAN+rVV10", "starting_structure": "a calculated one from the Alexandria database"}, "values": {"band_gap_eV": 2.83, "gap_type": "direct", "valence_top_at": "zone-boundary point k = (0, 1, 0)", "conduction_bottom_at": "zone-boundary point k = (0, 1, 0)", "least_direct_gap_eV": 2.83, "band_gap_with_spin_orbit_eV": 2.81}, "ground_state": {"method": "r²SCAN+rVV10", "program": "dft", "energy_above_hull_meV_per_atom": 138, "band_gap_eV": 1.55, "magnetic_order": "none"}, "notes_on_the_results": {"notes": ["The gap with spin–orbit coupling is HSE06's, less the 0.02 eV that the coupling takes from the gap in r²SCAN on this structure.", "In hindsight, the test on AgO probably shows no error of HSE06's.", "The remaining notes are on the crystal's structure and ground state.", "The crystal's relaxation moved far from the starting structure.", "Another structure of this formula, one from Alexandria in space group P-1, lies 32 meV per atom below the crystal."]}, "run_times": {"this_property": ["HSE06 single point with band energies (12 atoms, 45 k-points, bands at 5 k-points): 11 s on 16 vCPUs (AMD EPYC).", "r²SCAN single point, 2 runs (12 atoms): 12 s (45 k-points) and 37 s (150 k-points) on 4 vCPUs (Intel Xeon).", "r²SCAN single point with band energies (12 atoms, 45 k-points, bands at 65 k-points): 7 s on 16 vCPUs (Intel Xeon).", "r²SCAN single point with band energies (12 atoms, 45 k-points, bands at 5 k-points): 13 s on 4 vCPUs (Intel Xeon).", "r²SCAN+SOC single point with band energies (12 atoms, 45 k-points, with a search for the band edges over many further k-points): 7 s on 16 vCPUs (AMD EPYC).", "Together these used 11 vCPU-minutes.", "Of these, the runs added for a study of the band edges with spin–orbit coupling (methods run: r²SCAN, r²SCAN+SOC) used 7.9 vCPU-minutes.", "A calculation may also rest on runs that weren't added for it."]}}